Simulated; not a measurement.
{"formula": "LaCuO3", "space_group": "Pnma", "property": "electric field gradients and quadrupole couplings", "method": {"name": "r²SCAN", "program": "dft", "known_error": "In our tests on 74 crystals, none a known magnet or with a U, 83 quadrupole couplings lay typically 10% from the measured ones, but small ones can be far off, and in four salts with nearly degenerate d orbitals Fe's Mössbauer splittings were mostly 1.6 to 3 times too large."}, "notes": ["The gradients are for atoms at rest. Vzz is the tensor's principal value of largest size. A coupling is the size of eQVzz/h, for the isotope's tabulated quadrupole moment Q (Stone, IAEA, INDC(NDS)-0833, 2021). A site's number counts its element's sites in the structure's order.", "The gradients are those of the magnetic state, whose order, uneven filling of the orbitals or slight distortion can give a site a gradient or an asymmetry that the structure's symmetry forbids. Where it makes a site's atoms differ, the largest is given. An NQR line leaves out the hyperfine field of that order, which would split it.", "The remaining notes are on the crystal's structure and ground state.", "The measured crystal that matches it was made under high pressure, and may be only metastable at normal pressure.", "r²SCAN can choose the wrong magnetic order, or give one to a crystal that really has none."], "caution": "The crystal's structure or ground state is in some doubt; see the notes after the results.", "structure": {"cell": {"a": 5.426, "b": 7.676, "c": 5.514}, "sites": [["La", "4c", 0.0045, 0.25, 0.4967], ["Cu", "4a", 0, 0, 0], ["O", "4c", 0.4988, 0.25, 0.5623], ["O", "8d", 0.2451, 0.5335, 0.7452]], "relaxed_in": "r²SCAN", "starting_structure": "a calculated one from the Alexandria database"}, "values": {"sites": {"La": {"Vzz_1e21_V_per_m2": -6.95, "asymmetry": 0.72, "isotope": "139La", "quadrupole_coupling_size_MHz": 34.6, "highest_NQR_line_MHz": 7.01}, "Cu": {"Vzz_1e21_V_per_m2": -0.26, "asymmetry": 0.68, "Vzz_axis": "along a", "isotope": "63Cu", "quadrupole_coupling_size_MHz": 1.41, "highest_NQR_line_MHz": 0.756}, "O1": {"Vzz_1e21_V_per_m2": 11.9, "asymmetry": 0.0, "isotope": "17O", "quadrupole_coupling_size_MHz": 7.37, "highest_NQR_line_MHz": 2.21}, "O2": {"Vzz_1e21_V_per_m2": 12.1, "asymmetry": 0.02, "isotope": "17O", "quadrupole_coupling_size_MHz": 7.51, "highest_NQR_line_MHz": 2.25}}}, "ground_state": {"method": "r²SCAN", "program": "dft", "energy_above_hull_meV_per_atom": 0, "magnetic_order": "antiferromagnetic"}, "notes_on_the_results": {"notes": ["By Löwdin's projections, Cu's d orbitals hold 9.07 electrons, and dxy + dx²−y² − (dxz + dyz)/2 − dz² is −0.02, with z along the axis of Vzz. These counts move charge from anions to cations, so they compare only between sites with like neighbours, and to about 0.03 electron. A positive imbalance makes Vzz more positive, but uneven p orbitals, which aren't counted, often outweigh it.", "The remaining notes are on the crystal's structure and ground state.", "Without a U, the gap in r²SCAN of a compound with moments on an open d shell can be several times too narrow."]}, "run_times": {"this_property": ["r²SCAN single point with electric field gradients (20 atoms, 200 k-points, spin-polarised): 48 s on 16 vCPUs (AMD EPYC).", "r²SCAN single point (20 atoms, 200 k-points, spin-polarised): 52 s on 16 vCPUs (AMD EPYC).", "Together these used 27 vCPU-minutes."]}}